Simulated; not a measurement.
{"title": "Diffusion of V through CsCl-type RuSi, by Si vacancies", "series": ["Guests in CsCl-type RuSi, on the Si site", "V in silicides, on a non-metal's site"], "method": "Plane-wave PAW DFT in our DFT code, in a neutral periodic cell of the ideal crystal, of fixed size, at 0 K, with no zero-point energy or spin–orbit coupling. The learned potential PET-OMat-S 1.0 proposed starting structures, and gives none of the values. r²SCAN relaxed them with quicker settings: a 2×2×2 k-mesh, a smearing of 0.2 eV, coarser grids, larger cores for a host's late metals, and plane waves that fade out around 390 eV. r²SCAN's energies are single points at those structures, on a 6×6×6 mesh (interpolated from a coarser one) with that cutoff at 450 eV and a search for lower electronic and magnetic states, and are extrapolated from a smearing of 0.1 eV to none. PBEsol, RPBE and optB86b-vdW gave single points on the coarse mesh, with spin only where r²SCAN has moments and with those structures stretched to each one's own lattice, and take r²SCAN's correction for the mesh.", "search": "The potential found 15 forms and tried 81 paths between them. r²SCAN then made 14 relaxations, screened the saddles that could matter by single points, and made 4 climbing-image elastic bands, from bent starts. No saddle's vibrations were calculated. The search allows one vacancy, within 5.3 Å of the guest, and at most one host atom on a wrong site, so it leaves out clusters of vacancies. This is diffusion through the perfect lattice, while in a real film grain boundaries are often much faster.", "definitions": "The migration barrier is the highest saddle of the lowest path found on which the guest can travel without end, over the defect's lowest form. The pair has to travel as a whole, so the vacancy must also get round the guest, or leave it and come back. A binding energy is positive where the two attract. The activation energies are the highest saddle over the lone guest on its site, with and without the cost of making the vacancy, and hold at low temperature while few guests are paired. But where a vacancy costs less than the binding energy, most guests on these sites are paired in equilibrium, so the one with equilibrium vacancies counts from the pair, and equals the migration barrier. Clusters aren't allowed for. A guest that prefers another sort of site has to pay that difference too. A removed host atom goes to a reservoir at either of two limits. Each is where the host meets that pure element (hexagonal close-packed Ru; diamond-cubic Si) or, if that comes first, where the other element's vacancies cost nothing. Each method has its own limits, which are named as in r²SCAN. These are outer bounds, which ignore antisites, the host's other compounds and any that the guest would form. A relaxation volume is by how much the defect would swell a free crystal, and directions are on the conventional cell's three axes.", "known_errors": "Against measurements, the main method's activation energies with equilibrium vacancies, taken at a pure element's chemical potential or midway between the two and not at these records' narrower limits, were 51% off on average (2.25 eV, and at worst 101% too high, for Mo in MoSi₂) for 10 cases in TiC, ZrC, NbC, NiAl, MoSi₂, TiSi₂, CoSi₂ and TiN, and 9 were too high. That misses our mark for the values. The other functionals erred alike. The cell's size and the search's limits explain a part. The rest, which wasn't tested, is probably that real samples are off stoichiometry, and diffuse by clusters of defects or along boundaries. So diffusion in a real film may be many decades faster. The barrier wasn't checked apart from the other terms. In tests, a final mesh 1.6 times as dense moved 9 barriers by 0.01 eV on average (0.4% of their size, and 0.03 eV at most), and 21 vacancies' formation energies by 0.03 eV on average (1.4% of their size, and 0.13 eV at most). Cells of twice the size moved 14 barriers by 0.09 eV on average (3.0% of their size, and 0.39 eV at most), and 12 vacancies' formation energies by 0.07 eV on average (2.3% of their size, and 0.29 eV at most). VASP in our DFT code's place moved 7 barriers by 0.01 eV on average (0.3% of their size, and 0.02 eV at most), and 4 vacancies' formation energies by 0.01 eV on average (0.3% of their size, and 0.02 eV at most). The search can miss a lower path or form. Of 53 routes that a test searched again, twice as hard and with other potentials, 4 ended with a saddle or a resting form over 0.1 eV lower, and 2 with one that much higher, by up to 23% of the barrier. Binding energies are less sure in proportion. The denser mesh moved 7 of them by 0.03 eV on average (9% of their size, and 0.06 eV at most), and the larger cells moved 10 by 0.04 eV (10%, and 0.14 eV at most).", "doubts": ["Some of these results are doubtful; see the notes after them."], "host": {"name": "CsCl-type RuSi", "structure": "CsCl type", "space_group": "Pm-3m (221)", "r²SCAN lattice constants, Å": [2.914, 2.914, 2.914], "r²SCAN bulk modulus, GPa": 279, "supercell": "108 sites, at least 12.36 Å from their images", "formation energy, eV per atom": {"r²SCAN": -0.65, "PBEsol": -0.71, "RPBE": -0.6, "optB86b-vdW": -0.59}, "r²SCAN mean Bader charges, e": {"Ru": -0.78, "Si": 0.78}, "r²SCAN chemical potentials, in eV from the pure elements'": {"Si-rich": {"Ru": -1.3, "Si": 0.0}}}, "values": {"migration barrier, eV": {"r²SCAN": 4.0, "PBEsol": 3.88, "RPBE": 3.56, "optB86b-vdW": 3.67}, "vacancy's formation energy, eV": {"against pure Si": {"PBEsol": 0.92, "RPBE": 0.47, "optB86b-vdW": 0.6}, "Ru-rich (where Si vacancies cost nothing)": {"r²SCAN": 0.0, "PBEsol": 0.0, "RPBE": 0.0, "optB86b-vdW": 0.0}, "Si-rich": {"PBEsol": 0.92, "RPBE": 0.47, "optB86b-vdW": 0.6}}, "activation energy with equilibrium vacancies, eV": {"Ru-rich (where Si vacancies cost nothing)": {"r²SCAN": 4.0, "PBEsol": 3.88, "RPBE": 3.56, "optB86b-vdW": 3.67}, "Si-rich": {"r²SCAN": 4.18, "PBEsol": 4.69, "RPBE": 3.89, "optB86b-vdW": 4.13}}, "binding energy of the lowest pair, eV": {"r²SCAN": 0.09, "PBEsol": 0.11, "RPBE": 0.14, "optB86b-vdW": 0.14}, "activation energy at a fixed concentration of vacancies, eV": {"r²SCAN": 3.91, "PBEsol": 3.77, "RPBE": 3.42, "optB86b-vdW": 3.53}, "r²SCAN binding energy of a pair 5.05 Å apart, partly with the quicker settings, eV": 0.08, "the path's highest hop that moves the guest": {"in which": "the guest moves 2.78 Å", "its top over the lowest pair, eV": {"r²SCAN": 4.0, "PBEsol": 3.88, "RPBE": 3.56, "optB86b-vdW": 3.67}}, "directions": "That barrier is for travel in all three dimensions."}, "rates": {"about": "Each is log₁₀ of a rate in s⁻¹, as ν exp(−E/kT) with that functional's energy. ν is 6.7 THz, the frequency in a sine-shaped well of the limiting hop's r²SCAN height, length and mass. That leaves out the entropy and the number of equivalent hops, which can add two or more decades, and an error of 0.1 eV is 0.75 decades at 400 °C.", "one pair's passages over the highest saddle": {"100 °C": {"r²SCAN": -41.2, "PBEsol": -39.5, "RPBE": -35.3, "optB86b-vdW": -36.7}, "400 °C": {"r²SCAN": -17.1, "PBEsol": -16.2, "RPBE": -13.8, "optB86b-vdW": -14.6}, "800 °C": {"r²SCAN": -6.0, "PBEsol": -5.4, "RPBE": -3.9, "optB86b-vdW": -4.4}}}, "the lowest form, in r²SCAN": {"form": "The guest is on a site of Si, 0.02 Å from its centre. Empty site: Si (4.1 Å from the guest).", "guest's nearest atoms' distances, Å": {"Ru": [2.52, 2.52, 2.55, 2.55, 2.55, 2.55, 2.57, 2.57], "Si": [2.88, 2.88, 2.88, 2.89, 2.91, 2.91]}, "guest's Bader charge, e": 1.24, "guest's Bader volume, Å³": 8.5, "guest's moment, μB": 0.0, "relaxation volume, Å³": -4.2, "atoms around the guest (x y z from it, Å)": "Ru 1.43 1.51 1.43; Ru 1.43 -1.51 1.43; Ru 1.46 1.46 -1.49; Ru 1.45 -1.47 -1.49; Ru -1.49 -1.47 1.46; Ru -1.49 1.47 1.46; Ru -1.49 1.47 -1.49; Ru -1.49 -1.47 -1.49; Si 0.08 0.00 2.88; Si 2.88 0.00 0.08; Si 0.00 2.88 0.00; Si 0.00 -2.88 0.00; Si -0.02 0.00 -2.91; Si -2.91 0.00 -0.02"}, "the highest saddle, in r²SCAN": {"on a hop in which": "the guest moves 2.78 Å", "guest's nearest atoms' distances, Å": {"Ru": [2.23, 2.23, 2.41, 2.41], "Si": [2.89, 2.89]}, "guest's Bader charge, e": 1.12, "guest's Bader volume, Å³": 10.8, "guest's moment, μB": 1.12, "relaxation volume, Å³": 3.0, "atoms around the guest (x y z from it, Å)": "Ru -1.30 0.00 1.81; Ru -1.30 0.00 -1.81; Ru 1.81 0.00 -1.59; Ru 1.81 0.00 1.59; Si -2.53 -1.39 0.00; Si -2.53 1.39 0.00; Si 0.29 -1.49 2.91; Si 0.29 1.49 -2.91; Si 0.29 -1.49 -2.91; Si 0.29 1.49 2.91; Si 3.10 1.45 0.00; Si 3.10 -1.45 0.00; Ru -1.22 -2.90 1.50; Ru -1.22 2.90 1.50; Ru -1.22 -2.90 -1.50; Ru -1.22 2.90 -1.50"}, "path": {"about": "Energies here are r²SCAN's with the quicker settings, over form A, which is the lowest with the final ones. These hops can be repeated without end, and each round advances the guest by 2.06 Å along [1 0 -1] on average.", "forms": {"A": {"energy, eV": 0.0, "form": "The guest is on a site of Si, 0.02 Å from its centre. Empty site: Si (4.1 Å from the guest)."}, "B": {"energy, eV": 0.26, "form": "The guest is on a site of Si, 0.07 Å from its centre. Empty site: Si (2.8 Å from the guest)."}}, "hops": [{"from": "A", "to": "B", "in which": "an atom of Si moves 2.73 Å", "top, eV": 2.06}, {"from": "B", "to": "B", "in which": "the guest moves 2.78 Å", "top, eV": 3.95}, {"from": "B", "to": "A", "in which": "an atom of Si moves 2.73 Å", "top, eV": 2.06}]}, "notes_on_the_results": {"doubts": ["With the final settings the lone guest has forces of up to 0.40 eV/Å, so its energy may be a little high.", "The guest's moment in the lone guest differs between the two meshes, so the other methods' correction for the mesh is doubtful."]}, "run_times": ["r²SCAN relaxation of the perfect supercell, in our DFT code (108 atoms): 90 s on 16 vCPUs (Intel Xeon).", "r²SCAN single points at the full cutoff, on the fine mesh with a search for lower electronic states, and on the coarse mesh, in our DFT code, 5 runs (107 to 108 atoms): 42 to 74 s each on one H100.", "single points in PBEsol, RPBE, optB86b-vdW, in our DFT code, 4 runs (107 to 108 atoms): 11 to 33 s each on one H100.", "relaxations of a reference crystal or molecule in each functional, in our DFT code, 8 runs (1 to 8 atoms): 6 to 13 s each on 8 vCPUs (AMD EPYC).", "a search for forms and paths with the learned potential PET-OMat-S 1.0, which only proposes structures (107 atoms): 603 s on 8 vCPUs (Intel Xeon).", "a stretch of the search for the lowest path, which is many r²SCAN relaxations and elastic bands, in our DFT code (107 atoms): 256 s on one H100.", "a search for single sites' forms with the learned potential PET-OMat-S 1.0, which only proposes structures, 2 runs (107 to 108 atoms): 38 to 144 s each on 4 vCPUs (Intel Xeon).", "r²SCAN relaxations of one site, in our DFT code, 2 runs (107 to 108 atoms): 81 to 258 s each on 8 vCPUs (AMD EPYC, AMD EPYC 9755)."]}